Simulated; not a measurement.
{"material": "amorphous Si₅₁Sr₃₀Al₁₉ oxynitride with 19% N", "nominal_atomic_percent": {"Al": 7.71, "N": 11.29, "O": 48.15, "Si": 20.68, "Sr": 12.17}, "how_its_cells_were_made": "The learned potential PET-MAD-S 1.6 cooled 6 melts of about 100 atoms (starting temperature 3800 to 4300 K) at 84 to 94 K/ps, with its pressure corrected to DFT's, to 45% of their starting temperature, and then to 300 K in a few ps. VASP, in r²SCAN+rVV10 without spin, then relaxed each glass's atoms and volume at 0 K. Springs kept the hot anions from pairing. So fast a quench leaves more disorder than a real glass has, and the composition may really crystallise or unmix.", "cell": "Number 4 of 6. One cell's values scatter about the glass's.", "atoms_in_the_cell": {"Al": 8, "N": 12, "O": 48, "Si": 21, "Sr": 12}, "structure": {"method": "A learned potential's quench, last relaxed in r²SCAN+rVV10 by our DFT code.", "cubic_cell_side_angstrom": 11.223, "positions_angstrom": {"Al": [[7.92, 11.17, 4.13], [5.39, 0.06, 9.27], [7.76, 9.01, 1.9], [8.23, 2.43, 5.55], [7.56, 1.13, 11.03], [2.26, 4.78, 5.25], [3.83, 6.34, 8.95], [3.18, 7.5, 3.79]], "N": [[2.06, 0.04, 0.59], [3.25, 4.91, 9.87], [4.78, 4.55, 5.1], [9.46, 3.22, 6.57], [2.07, 9.26, 6.09], [8.87, 10.18, 2.87], [5.0, 2.41, 2.91], [10.77, 9.37, 10.7], [0.37, 5.21, 2.2], [0.38, 4.3, 10.62], [0.51, 4.4, 5.09], [4.75, 0.43, 7.64]], "O": [[8.5, 1.56, 4.08], [3.93, 9.33, 0.1], [8.98, 10.41, 5.39], [6.84, 6.42, 5.37], [6.63, 4.42, 0.06], [2.74, 7.34, 7.94], [2.64, 4.13, 1.04], [2.31, 8.99, 3.43], [6.35, 8.63, 0.8], [9.54, 5.9, 6.02], [6.2, 11.21, 3.73], [8.99, 7.99, 1.2], [2.2, 2.4, 10.31], [4.94, 5.72, 7.67], [9.8, 11.13, 8.78], [7.24, 8.1, 3.36], [2.92, 4.01, 6.72], [2.55, 6.62, 5.26], [4.79, 1.84, 5.51], [9.6, 4.23, 3.95], [11.0, 6.88, 0.15], [11.04, 0.97, 10.81], [8.57, 2.57, 11.19], [2.88, 6.55, 2.3], [10.05, 8.04, 4.57], [9.39, 8.26, 7.17], [4.35, 0.0, 1.97], [6.51, 8.99, 5.86], [0.12, 10.23, 4.11], [2.57, 4.28, 3.57], [5.37, 3.19, 7.57], [2.37, 0.24, 4.66], [6.73, 1.18, 9.52], [8.71, 11.07, 0.01], [0.26, 2.56, 2.89], [4.94, 7.26, 10.11], [4.8, 7.86, 4.23], [6.49, 5.41, 3.0], [6.9, 3.55, 4.85], [8.77, 7.6, 9.81], [6.73, 0.98, 1.31], [5.94, 9.65, 9.53], [8.54, 4.5, 9.44], [0.46, 7.21, 6.67], [7.17, 1.35, 6.53], [4.42, 0.6, 10.62], [9.26, 4.95, 0.78], [1.55, 0.26, 8.96]], "Si": [[6.37, 7.91, 4.7], [2.04, 7.64, 6.52], [11.2, 4.02, 3.47], [10.16, 7.4, 6.1], [6.3, 5.13, 4.54], [3.69, 10.92, 0.5], [9.81, 9.66, 4.19], [5.38, 8.71, 10.72], [8.18, 4.17, 10.96], [4.51, 4.42, 6.83], [1.67, 9.99, 4.61], [2.1, 5.08, 2.25], [9.77, 7.99, 10.98], [10.11, 4.38, 5.62], [10.06, 10.87, 10.36], [5.27, 2.96, 4.42], [5.64, 0.91, 2.49], [1.47, 0.88, 10.46], [10.89, 5.26, 0.53], [5.63, 1.65, 6.95], [2.03, 4.06, 10.63]], "Sr": [[5.17, 5.93, 1.08], [2.48, 1.75, 2.65], [7.9, 10.16, 7.59], [1.41, 8.74, 1.03], [10.06, 2.72, 8.97], [9.69, 1.33, 1.97], [4.95, 3.05, 10.13], [0.29, 9.41, 8.24], [4.56, 10.31, 5.41], [2.43, 1.35, 7.01], [7.8, 6.32, 8.13], [8.85, 6.28, 2.91]]}}, "density": {"method": "The volume that VASP's r²SCAN+rVV10 gave after the learned potential's quench.", "known_error": "It was 4% from the measured density (root mean square) in 45 oxide glasses and dense films.", "g_per_cm3": 3.28}, "thermal_conductivity": {"method": "Calculated by the harmonic theory of Allen and Feldman, in r²SCAN+rVV10 without spin, by our plane-wave PAW DFT code. That relaxed the cell's atoms again at its volume, to 0.003 eV/Å, and found its force constants by perturbation theory, at 500 eV and Γ. They were interpolated to 4×4×4 wavevectors, with the long-ranged forces of the Born charges. A mode's diffusivity sums its couplings to the others by the heat flux, and we gave that sum's delta function a Gaussian's standard deviation of 1.3 meV, which is four spacings of the lower half of the modes. The modes have Bose–Einstein statistics, and the structure is frozen at every temperature. Anharmonicity, the long free paths of sound waves, any electrons' heat and a film's interfaces are left out.", "known_error": "It usually reads low, and it failed its check on films. For about 55 bulk oxide glasses at room temperature, it gave a median 0.8 of the measured value, and 0.65 to 1.1 for eight in ten. About a quarter of those were measured as diffusivities, which we multiplied by our own heat capacities. For 19 oxide and nitride films the median was 0.8 too, but that range was 0.5 to 1.6, and it predicted the changes between one laboratory's films no better than assuming none. In–Zn and In–Ga–Zn oxides read 0.45 to 0.75, and no oxide of Hf or Zr could be checked. Other temperatures are nearly unchecked, and the cold values can be much lower still, as Si₃N₄'s was at 100 K.", "at_300_k_w_per_m_k": 0.739, "along_x_y_and_z_at_300_k_w_per_m_k": [0.762, 0.8, 0.656], "by_temperature_w_per_m_k": {"100 K": 0.382, "150 K": 0.522, "200 K": 0.618, "250 K": 0.688, "300 K": 0.739, "400 K": 0.809, "500 K": 0.852, "600 K": 0.88}}, "dielectric_response": {"method": "Perturbation theory in r²SCAN+rVV10 by our DFT code, on a shifted 2×2×2 mesh, with the ions' part from the harmonic modes at Γ. One soft mode can dominate that part in a cell.", "known_error": "These weren't themselves checked against measurements. In 356 oxide cells both constants were a median 2% above those of a method in VASP, whose static constant erred by about 25% against measured oxides. That one was 1.6 to 1.8 times too high for five of nine films with much La or Zr, and only 0.4 to 0.6 of the four highest measured constants, those of Nb₂O₅, SrTa₂O₆, LaLuO₃ and a bismuth borate.", "electronic_dielectric_constant": 2.84, "static_dielectric_constant": 10.1, "mean_born_charges_e": {"Al": 2.68, "N": -2.08, "O": -1.85, "Si": 3.0, "Sr": 2.45}}, "run_times": ["r²SCAN+rVV10 relaxation, perturbation theory with a field and Allen–Feldman sums in our DFT code (101 atoms): 430 s on 16 vCPUs (AMD EPYC)."]}